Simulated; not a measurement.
{"formula": "ZnGaON", "space_group": "Pmc2_1", "property": "lattice thermal conductivity", "of": {"temperature_K": 600}, "method": {"name": "the phonons' Boltzmann equation with three-phonon, four-phonon and isotope scattering, and wave-like tunnelling between branches, on forces from r²SCAN", "program": "The DFT code, phono3py 4.13 and FourPhonon 1.3, with our own scripts for the force constants", "known_error": "In our test of r²SCAN near 300 K on 44 crystals that are bonded in three dimensions, it lay typically 13% above single crystals' measured values and 50% above polycrystals', and one in ten was off by a factor of 2."}, "notes": ["The conductivity is a mean over directions, for the perfect lattice as it is at 0 K, whether or not that survives to this temperature.", "The force constants were fitted to the forces in 178 randomly displaced supercells, with Born charges found by perturbation theory with r²SCAN.", "The strongest bonds set the cubic forces' share, which says little of a loosely held atom.", "The carriers' medians are weighted by the heat that each mode carries, and that of the free path needn't be the product of the other two. These medians follow whichever modes still carry the heat, so more scattering can raise them.", "Branches are counted from the lowest at each wavevector.", "The phonons' mesh has 1,377 wavevectors, and a listed mode's share of the heat is that of all its equivalent wavevectors together. The modes nearest Γ also stand for the longer waves that the mesh misses, so their shares, and those of the lowest frequencies, depend on the mesh.", "Tunnelling between branches is in the conductivity, and is left out of the shares of the heat and of the medians.", "The grains' walls are taken to scatter every phonon. The values by axis within one grain include tunnelling.", "The crystal is taken as perfectly ordered, and any mixing of its elements on one kind of site, as in a solid solution, would usually lower the conductivity, and greatly if their masses differ widely.", "Wavevectors q are in the reciprocal axes of the conventional cell.", "The remaining notes are on the crystal's structure and ground state.", "The gap of an oxide of Zn, Cd, In or tetravalent Sn in r²SCAN is often half the real one."], "structure": {"cell": {"a": 3.227, "b": 5.541, "c": 5.229}, "sites": [["Zn", "2a", 0, 0.175, 0], ["Ga", "2b", 0.5, 0.3482, 0.4839], ["O", "2a", 0, 0.1805, 0.6009], ["N", "2b", 0.5, 0.3368, 0.1234]], "relaxed_in": "r²SCAN", "starting_structure": "a calculated one from the Materials Project"}, "values": {"conductivity_W_per_m_K": 17, "conductivity_by_axis_W_per_m_K": {"a": 19, "b": 14, "c": 17}, "isotopically_pure_conductivity_W_per_m_K": 17, "conductivity_in_100_nm_grains_W_per_m_K": 9.1, "conductivity_by_axis_within_one_100_nm_grain_W_per_m_K": {"a": 11, "b": 7.2, "c": 9.5}, "frequency_below_which_heat_is_carried_in_100_nm_grains_cm-1": {"50%": 99, "90%": 213}, "percent_of_heat_by_the_lowest_three_branches_in_100_nm_grains": 63, "lattice_thermal_diffusivity_mm2_per_s": 5.1, "isochoric_heat_capacity_MJ_per_m3_K": 3.27, "heat_carriers": {"median_free_path_nm": 82, "median_speed_km_per_s": 3.1, "median_lifetime_ps": 25, "percent_of_heat_capacity_that_carries_half_the_heat": 0.84}, "frequency_below_which_heat_is_carried_cm-1": {"50%": 70, "90%": 181}, "percent_of_heat_by_frequency_cm-1": {"0 to 25": 8, "25 to 50": 22, "50 to 75": 25, "75 to 100": 16, "100 to 125": 8, "125 to 150": 6, "150 to 175": 5, "175 to 200": 4, "200 to 225": 2, "over 225": 5}, "percent_of_heat_by_branch": {"1": 28, "2": 29, "3": 21, "4": 3, "5": 2, "6": 2, "7 to 24": 14}, "modes_that_carry_the_most_heat": [{"branch": 2, "at": "q = (1/17, 0, 0)", "equivalent_wavevectors": 2, "frequency_cm-1": 21, "speed_km_per_s": 3.4, "lifetime_ps": 310, "percent_of_heat": 2.3}, {"branch": 3, "at": "q = (1/17, 0, 0)", "equivalent_wavevectors": 2, "frequency_cm-1": 40, "speed_km_per_s": 6.5, "lifetime_ps": 82, "percent_of_heat": 2.3}, {"branch": 3, "at": "q = (1/17, 0, 1/9)", "equivalent_wavevectors": 4, "frequency_cm-1": 60, "speed_km_per_s": 6.3, "lifetime_ps": 45, "percent_of_heat": 2.2}, {"branch": 3, "at": "q = (1/17, 1/9, 1/9)", "equivalent_wavevectors": 8, "frequency_cm-1": 72, "speed_km_per_s": 6.1, "lifetime_ps": 26, "percent_of_heat": 2.2}, {"branch": 2, "at": "q = (0, 1/9, 0)", "equivalent_wavevectors": 2, "frequency_cm-1": 22, "speed_km_per_s": 3.2, "lifetime_ps": 270, "percent_of_heat": 2.1}, {"branch": 2, "at": "q = (1/17, 1/9, 1/9)", "equivalent_wavevectors": 8, "frequency_cm-1": 42, "speed_km_per_s": 3.9, "lifetime_ps": 58, "percent_of_heat": 2.0}, {"branch": 3, "at": "q = (1/17, 1/9, 0)", "equivalent_wavevectors": 4, "frequency_cm-1": 59, "speed_km_per_s": 6.3, "lifetime_ps": 41, "percent_of_heat": 2.0}, {"branch": 3, "at": "q = (0, 1/9, 0)", "equivalent_wavevectors": 2, "frequency_cm-1": 43, "speed_km_per_s": 6.4, "lifetime_ps": 66, "percent_of_heat": 2.0}], "heat_capacity_weighted_anharmonic_linewidth_percent_of_frequency": 2.2, "cubic_forces_at_classical_thermal_displacements_percent_of_harmonic": 24, "four_phonon_percent_of_heat_carrying_phonons_scattering": 14, "tunnelling_percent_of_conductivity": 1}, "ground_state": {"method": "r²SCAN", "program": "dft", "energy_above_hull_meV_per_atom": 76, "magnetic_order": "none"}, "notes_on_the_results": {"notes": ["The conductivity would be 16% higher without four-phonon scattering, and unchanged in the relaxation-time approximation.", "Our own correction for the longest sound waves, which phono3py's mesh samples poorly, gives 12% of the conductivity.", "By the fitted force constants, the lowest optical mode at Γ is 110 cm⁻¹, moving the atoms mostly along a, with 84% of its kinetic energy on Zn and 13% on N; and the lowest mode of the waves that double the cell, at q = (0, 1/2, 0), is 69 cm⁻¹, moving the atoms mostly along c, with 54% of its kinetic energy on Ga and 30% on Zn. A mode can be low because its atoms are heavy, so these shares needn't show which atom is held most loosely.", "A separate calculation of its harmonic spectrum, by frozen waves, found no imaginary mode at its own wavevectors.", "The remaining notes are on the crystal's structure and ground state.", "The crystal lies 76 meV per atom above another structure of this formula, one from our own calculations in space group P3m1."]}, "run_times": {"this_property": ["Drawing of randomly displaced supercells: 2 s on 4 vCPUs (AMD EPYC).", "r²SCAN single point, 148 runs: from 6 s (24 atoms, 18 k-points) to 79 s (32 atoms, 18 k-points) on 4 vCPUs, summing to 43 min.", "r²SCAN single point, 34 runs: from 6 s to 27 s (both of those: 40 atoms, 16 k-points) on 16 vCPUs, summing to 6.3 min.", "r²SCAN DFPT permittivity and Born charges with their ground state (8 atoms, 224 k-points, further k-points of its own for the field's response): 85 s on 4 vCPUs (Intel Xeon Platinum 8488C).", "phono3py and FourPhonon, phonon Boltzmann transport with three-phonon scattering and randomly sampled four-phonon processes, after a fit of force constants to given forces (8 atoms, 1,377 three-phonon q-points): 3.9 min on 16 vCPUs (Intel Xeon).", "Together these used 5.7 vCPU-hours."]}}